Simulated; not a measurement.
{"material": "amorphous SiO₂/largely crystalline HfO₂ with an oxide layer of 75% Ca and 25% Nb", "family": "dipole layers between amorphous silica and largely crystalline hafnia", "design": {"dopant": "Nb", "codopant": "Ca", "share": 75}, "added_cations_1e14_per_cm2": {"Ca": 5.44, "Nb": 1.81}, "method": "Learned potentials made this structure. NEP89 quenched the two films, and PET-MAD relaxed them, and then, with every mass set to 25 u, melted the middle of the stack at 5000 K, held it at 3200 K for 4.5 ps, cooled it to 1400 K in 9 ps and then to 100 K, and relaxed it. r²SCAN at 500 eV (PAW, Γ point, dipole correction) then relaxed it for up to 12 steps, towards 0.12 eV/Å. Atoms tagged 0 stayed where the potentials put them, and those tagged 2 moved as one body. The undoped stacks' and crystalline oxides' values were calculated beforehand in the DFT code, with the same PAW files. A threshold shift is the vacuum step of a blank, which is the same stack with a layer of HfO₂, less this stack's.", "check_against_measurements": "This method missed its check: for six elements, differences between mean shifts were 0.32 V off, where 0.25 was allowed and predicting no change gives 0.44. That supports a large change's direction, and not its size. The other quantities are unchecked. No measured shift was compared for Ca. No measured shift was compared for Nb.", "limits": "There is no silicon channel, gate metal or fixed charge, and the layer was put at the interface by hand. The potentials have no explicit long-range electrostatics. PET-MAD's energies favour large dipoles more than r²SCAN's do, so it probably exaggerates differences between layers. The slab's free faces can set its gap. The melt's height is fixed by an assumed volume for each oxide, which the added thickness mostly repeats.", "note": "This is one small glass. Its step scatters from glass to glass by 0.6 to 1.2 V, depending on the layer, so only the mean of many is a prediction. A state's shares are as the DFT code divides it among the atoms, and another division would give other shares.", "zero_of_the_shifts": "The blank only adds HfO₂ to HfO₂, which should shift nothing, yet its vacuum step lies 0.26 ± 0.05 V from that of the stack with no layer, for an unknown cause. So the zero of these shifts is unsure by about that much, and those from the blank were mostly more negative than the measured ones.", "threshold_shift_of_all_cells_V": {"mean": -0.777, "standard_error": 0.077, "cells": 128, "mean_from_the_stack_with_no_layer": -0.513}, "r2SCAN": {"vacuum_step_hafnia_less_silica_eV": -0.133, "slab_gap_eV": 3.15, "highest_filled_state_shares": {"O": 0.96, "Si": 0.0, "Hf": 0.04, "Nb": 0.0, "Ca": 0.0}, "lowest_empty_state_shares": {"O": 0.34, "Si": 0.01, "Hf": 0.03, "Nb": 0.61, "Ca": 0.01}, "threshold_shift_V": -1.262, "largest_force_left_eV_per_angstrom": 0.108, "dopants": {"Ca": {"effective_coordination_number": 5.42, "oxygen_bond_angstrom": 2.38, "share_of_its_oxygens_on_Si": 0.46, "share_of_its_oxygens_on_Hf": 0.54}, "Nb": {"effective_coordination_number": 3.85, "oxygen_bond_angstrom": 1.875, "share_of_its_oxygens_on_Si": 0.29, "share_of_its_oxygens_on_Hf": 0.29}}, "Si_O_Si_bridges": 43, "oxygens_on_one_Si": 11, "O_O_bonds": 0}, "structure_from_the_learned_potentials": {"cell_angstrom": [10.5, 10.5, 29.0], "elements": "O O Si O Si O O O O O Si Si O O O O O O O Si O O Si O O O O O Si O O O O Si O Si O Si O O Si O O O Si O O O Si O Si Si Si Si Si O O O O O O O O O Si Si Si Si O Si O Si O O O Hf O O O O O O O Hf Hf O O O O O Hf Hf O O O O O O Hf Hf O O Hf O Hf O O Hf Hf O Hf Hf O O Hf O Hf O O Hf O O O O O O Hf O Hf O O Hf O O O Hf O Hf Hf O O Hf Hf O O O Nb O O O Ca O Ca O Ca Ca O O O Nb O Ca Ca", "tags": "1110110010000111110001001100101010111010100110110100000000110000011111112122121211122221112122111121111112211221122212222121222211221112112221121111111111111111111", "positions_angstrom": [[0.374, 2.492, 12.666], [2.013, 5.034, 9.777], [1.192, 0.678, 9.305], [2.556, 7.418, 8.762], [9.235, 2.911, 12.532], [3.41, 0.372, 15.459], [2.048, 0.667, 7.935], [3.734, 3.728, 6.001], [1.256, 9.642, 9.821], [0.396, 8.59, 7.717], [4.088, 7.032, 8.411], [5.14, 9.681, 6.882], [4.251, 5.845, 7.324], [7.813, 0.276, 15.044], [3.723, 2.997, 14.818], [8.993, 4.41, 11.884], [0.641, 7.234, 10.252], [3.19, 6.89, 11.298], [7.866, 5.01, 7.612], [4.957, 4.532, 6.685], [5.914, 10.472, 8.084], [8.085, 0.055, 9.605], [1.022, 4.642, 8.575], [4.654, 8.32, 7.621], [0.366, 10.368, 12.61], [6.588, 8.699, 10.261], [7.579, 8.41, 7.913], [7.849, 2.363, 8.351], [7.028, 1.615, 14.441], [9.134, 9.117, 5.84], [5.485, 1.221, 13.988], [1.551, 3.405, 7.663], [7.32, 4.193, 9.973], [1.189, 8.236, 9.065], [5.824, 6.684, 11.926], [1.735, 6.19, 10.956], [3.988, 6.114, 13.704], [7.139, 3.821, 8.431], [5.537, 7.99, 14.676], [9.204, 5.132, 5.469], [4.327, 5.969, 12.087], [6.347, 9.361, 5.807], [3.873, 10.435, 6.209], [4.115, 4.444, 11.802], [6.474, 7.065, 10.481], [7.524, 7.031, 5.726], [8.031, 6.501, 10.403], [10.244, 1.22, 8.796], [2.306, 0.413, 6.351], [1.652, 1.427, 10.67], [7.704, 5.474, 6.063], [7.001, 9.549, 8.907], [0.225, 5.644, 5.857], [2.143, 3.384, 6.121], [7.676, 8.526, 6.287], [5.615, 3.677, 7.902], [6.231, 4.824, 5.657], [2.024, 1.841, 5.618], [5.27, 6.618, 9.464], [9.023, 1.992, 10.963], [0.423, 7.21, 5.401], [0.58, 5.734, 7.45], [1.295, 9.807, 5.685], [1.266, 4.502, 5.292], [0.193, 8.676, 6.125], [4.05, 7.234, 14.881], [8.705, 4.965, 10.394], [8.791, 1.547, 9.426], [10.005, 4.56, 9.432], [3.861, 1.466, 14.358], [2.724, 1.356, 13.077], [1.273, 1.144, 12.274], [9.096, 6.911, 21.873], [2.138, 0.169, 18.018], [7.347, 9.664, 23.647], [5.599, 8.375, 23.267], [3.92, 5.513, 20.017], [2.101, 4.391, 21.684], [0.26, 8.477, 15.848], [3.85, 1.981, 23.706], [0.155, 3.021, 19.496], [9.59, 2.921, 17.035], [5.23, 2.869, 17.84], [9.103, 3.133, 23.272], [0.348, 0.547, 22.173], [5.604, 4.383, 21.687], [0.352, 1.981, 23.7], [9.092, 0.131, 17.84], [0.356, 0.402, 19.939], [0.475, 0.536, 16.093], [9.097, 8.376, 23.266], [9.104, 9.618, 19.65], [3.844, 9.666, 23.641], [7.348, 7.224, 23.694], [5.372, 0.23, 18.04], [7.977, 1.86, 13.085], [3.803, 2.972, 19.911], [5.589, 7.951, 18.078], [7.348, 5.792, 22.167], [0.451, 1.574, 18.075], [7.328, 0.246, 20.04], [2.257, 5.472, 18.072], [5.602, 9.447, 19.518], [0.327, 5.496, 20.018], [2.06, 9.298, 19.551], [3.846, 7.226, 23.693], [3.848, 4.421, 23.639], [2.034, 4.176, 19.532], [9.342, 9.885, 16.003], [0.344, 9.667, 23.638], [3.847, 5.794, 22.167], [7.221, 6.741, 18.333], [7.349, 5.631, 20.052], [7.352, 1.979, 23.708], [3.849, 0.547, 22.179], [0.35, 4.422, 23.635], [3.871, 6.756, 18.306], [5.602, 9.634, 21.689], [2.099, 6.914, 21.869], [5.603, 3.13, 23.274], [2.101, 1.662, 21.885], [2.417, 8.198, 17.651], [5.598, 6.908, 21.877], [4.142, 6.383, 16.226], [2.096, 9.637, 21.683], [9.101, 4.386, 21.684], [2.101, 3.133, 23.269], [5.602, 1.658, 21.892], [2.043, 9.577, 16.17], [9.301, 3.602, 14.154], [9.099, 1.662, 21.887], [7.35, 0.545, 22.18], [8.803, 5.461, 17.829], [2.124, 2.683, 17.97], [7.441, 3.14, 19.418], [2.097, 8.378, 23.263], [0.213, 8.403, 19.27], [5.576, 4.053, 19.561], [0.348, 5.796, 22.162], [7.353, 4.42, 23.642], [9.092, 9.637, 21.687], [9.089, 4.304, 19.568], [3.824, 1.551, 18.453], [0.349, 7.226, 23.689], [8.017, 8.128, 16.594], [8.598, 8.198, 13.837], [7.333, 7.482, 14.968], [10.406, 5.543, 15.634], [7.445, 5.662, 15.329], [7.618, 8.278, 19.519], [0.538, 7.15, 13.996], [3.775, 8.237, 19.8], [2.447, 3.874, 13.126], [7.068, 2.797, 15.553], [8.715, 10.226, 12.139], [0.446, 6.711, 17.704], [5.668, 5.423, 18.056], [1.153, 5.686, 12.358], [2.742, 8.175, 14.775], [9.079, 4.295, 15.82], [3.806, 0.262, 20.064], [7.168, 1.612, 17.79], [5.191, 4.238, 15.993]]}, "structure_after_r2SCAN": {"cell_angstrom": [10.5, 10.5, 29.0], "elements": "O O Si O Si O O O O O Si Si O O O O O O O Si O O Si O O O O O Si O O O O Si O Si O Si O O Si O O O Si O O O Si O Si Si Si Si Si O O O O O O O O O Si Si Si Si O Si O Si O O O Hf O O O O O O O Hf Hf O O O O O Hf Hf O O O O O O Hf Hf O O Hf O Hf O O Hf Hf O Hf Hf O O Hf O Hf O O Hf O O O O O O Hf O Hf O O Hf O O O Hf O Hf Hf O O Hf Hf O O O Nb O O O Ca O Ca O Ca Ca O O O Nb O Ca Ca", "tags": "1110110010000111110001001100101010111010100110110100000000110000011111112122121211122221112122111121111112211221122212222121222211221112112221121111111111111111111", "positions_angstrom": [[0.29, 2.58, 12.603], [2.008, 5.037, 9.772], [1.156, 0.663, 9.276], [2.556, 7.418, 8.762], [9.161, 3.028, 12.447], [3.285, 0.541, 15.348], [2.048, 0.667, 7.935], [3.734, 3.728, 6.001], [1.28, 9.641, 9.818], [0.396, 8.59, 7.717], [4.088, 7.032, 8.411], [5.14, 9.681, 6.882], [4.251, 5.845, 7.324], [7.682, 0.422, 14.632], [3.595, 3.123, 14.667], [9.017, 4.54, 11.818], [0.619, 7.234, 10.221], [3.208, 6.922, 11.207], [7.866, 5.01, 7.612], [4.957, 4.532, 6.685], [5.914, 10.472, 8.084], [8.059, 0.067, 9.62], [1.022, 4.642, 8.575], [4.654, 8.32, 7.621], [0.23, 10.452, 12.526], [6.552, 8.714, 10.246], [7.579, 8.41, 7.913], [7.849, 2.363, 8.351], [6.852, 1.803, 14.2], [9.134, 9.117, 5.84], [5.326, 1.354, 13.771], [1.551, 3.405, 7.663], [7.322, 4.222, 9.96], [1.189, 8.236, 9.065], [5.84, 6.686, 11.896], [1.746, 6.225, 10.918], [3.925, 6.23, 13.612], [7.139, 3.821, 8.431], [5.33, 8.254, 14.425], [9.204, 5.132, 5.469], [4.316, 5.999, 12.033], [6.347, 9.361, 5.807], [3.873, 10.435, 6.209], [4.096, 4.474, 11.781], [6.478, 7.08, 10.45], [7.524, 7.031, 5.726], [8.034, 6.549, 10.307], [10.204, 1.144, 8.722], [2.306, 0.413, 6.351], [1.556, 1.488, 10.601], [7.704, 5.474, 6.063], [7.001, 9.549, 8.907], [0.225, 5.644, 5.857], [2.143, 3.384, 6.121], [7.676, 8.526, 6.287], [5.615, 3.677, 7.902], [6.231, 4.824, 5.657], [2.024, 1.841, 5.618], [5.284, 6.611, 9.441], [9.042, 2.07, 10.885], [0.423, 7.21, 5.401], [0.58, 5.734, 7.45], [1.295, 9.807, 5.685], [1.266, 4.502, 5.292], [0.193, 8.676, 6.125], [3.866, 7.476, 14.663], [8.71, 5.021, 10.321], [8.791, 1.54, 9.397], [10.002, 4.562, 9.384], [3.737, 1.592, 14.216], [2.609, 1.432, 12.961], [1.151, 1.219, 12.197], [8.815, 7.209, 21.587], [1.869, 0.43, 17.744], [7.065, 9.961, 23.361], [5.318, 8.672, 22.981], [3.653, 5.785, 19.745], [1.82, 4.689, 21.398], [0.031, 8.695, 15.597], [3.569, 2.279, 23.42], [-0.089, 3.291, 19.258], [9.3, 3.197, 16.89], [4.983, 3.135, 17.575], [8.822, 3.43, 22.986], [0.067, 0.845, 21.887], [5.323, 4.68, 21.401], [0.071, 2.279, 23.414], [8.809, 0.386, 17.557], [0.078, 0.687, 19.66], [0.233, 0.766, 15.833], [8.816, 8.673, 22.98], [8.836, 9.891, 19.381], [3.563, 9.963, 23.355], [7.067, 7.521, 23.408], [5.106, 0.489, 17.766], [7.757, 2.121, 12.84], [3.53, 3.24, 19.622], [5.328, 8.217, 17.839], [7.067, 6.09, 21.881], [0.194, 1.838, 17.837], [7.055, 0.533, 19.747], [1.996, 5.73, 17.8], [5.338, 9.725, 19.245], [0.044, 5.786, 19.714], [1.802, 9.582, 19.292], [3.564, 7.523, 23.407], [3.567, 4.718, 23.353], [1.765, 4.44, 19.257], [9.124, 10.1, 15.771], [0.063, 9.964, 23.352], [3.566, 6.092, 21.881], [6.957, 7.003, 18.058], [7.092, 5.925, 19.77], [7.071, 2.277, 23.422], [3.568, 0.845, 21.893], [0.069, 4.72, 23.349], [3.611, 7.027, 18.067], [5.321, 9.931, 21.403], [1.818, 7.211, 21.583], [5.322, 3.427, 22.988], [1.82, 1.959, 21.599], [2.154, 8.453, 17.395], [5.317, 7.205, 21.591], [3.905, 6.67, 16.027], [1.815, 9.935, 21.397], [8.82, 4.684, 21.398], [1.82, 3.431, 22.983], [5.32, 1.956, 21.606], [1.807, 9.8, 15.926], [9.172, 3.656, 14.062], [8.818, 1.959, 21.602], [7.069, 0.842, 21.894], [8.536, 5.714, 17.542], [1.846, 2.948, 17.692], [7.165, 3.426, 19.187], [1.816, 8.675, 22.977], [-0.05, 8.699, 18.982], [5.301, 4.324, 19.295], [0.066, 6.094, 21.876], [7.072, 4.717, 23.356], [8.811, 9.934, 21.401], [8.831, 4.565, 19.297], [3.557, 1.822, 18.156], [0.068, 7.524, 23.403], [7.766, 8.31, 16.253], [8.394, 8.32, 13.494], [7.113, 7.646, 14.631], [10.15, 5.78, 15.375], [7.201, 5.824, 15.044], [7.377, 8.556, 19.21], [0.36, 7.362, 13.768], [3.504, 8.517, 19.544], [2.314, 3.937, 13.019], [6.86, 2.948, 15.338], [8.52, 10.38, 12.154], [0.182, 6.968, 17.469], [5.416, 5.683, 17.787], [1.153, 5.772, 12.322], [2.543, 8.392, 14.493], [8.842, 4.534, 15.623], [3.527, 0.548, 19.773], [6.907, 1.871, 17.606], [5.001, 4.502, 15.741]]}, "run_times": ["melt and quench of 2 cells with the learned potential PET-MAD, 64 runs (163 atoms): 3,437 to 7,328 s each on 4 vCPUs (AMD EPYC).", "r²SCAN relaxation, 128 runs (163 atoms): 124 to 927 s each on 16 vCPUs (AMD EPYC, Intel Xeon).", "HSE06 single point, 4 runs (163 atoms): 582 to 1,084 s each on 16 vCPUs (AMD EPYC, Intel Xeon)."]}